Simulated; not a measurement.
{"formula": "Tl2Te2O5", "space_group": "P2_1/c", "property": "vacancy", "of": {"defect": "Te vacancy", "charge": 0}, "method": {"name": "r²SCAN+rVV10 supercell, relaxed in a fixed cell", "program": "dft", "known_error": "In 25 pure metals the vacancy's energy was 0.3 eV from the measured one on average and up to 1.1 eV off, and five vacancies other than O's in compounds with a gap were 0.2 to 1.1 eV too low; no alloy or metallic compound was checked, and of magnetic compounds only two oxides, whose O vacancies were 0.3 and 0.9 eV too high."}, "notes": ["Only the neutral defect was calculated, though in a crystal with a gap a charged one may cost less.", "An element's sites are numbered in the order in which the structure lists them.", "The values leave out spin–orbit coupling.", "The remaining notes are on the crystal's structure and ground state.", "The gap in r²SCAN+rVV10 is typically 20 to 30% too narrow, by our tests.", "With spin–orbit coupling a gap in r²SCAN+rVV10 is usually too narrow, so it needn't be nearer the real one than the gap without."], "caution": "The crystal's structure or ground state is in some doubt; see the notes after the results.", "values": {"formation_energy_with_its_atom_put_in_its_element_eV": null, "element_as": null, "change_of_net_moment_muB": null}, "structure": {"cell": {"a": 7.089, "b": 12.042, "c": 8.392, "beta": 115.87}, "sites": [["Tl", "4e", 0.009, 0.2125, 0.2773], ["Tl", "4e", 0.273, 0.5544, 0.0121], ["Te", "4e", 0.2823, 0.0297, 0.0036], ["Te", "4e", 0.4443, 0.2044, 0.7111], ["O", "4e", 0.2197, 0.173, 0.0956], ["O", "4e", 0.2272, 0.1274, 0.7376], ["O", "4e", 0.3814, 0.1548, 0.4811], ["O", "4e", 0.3764, 0.5462, 0.729], ["O", "4e", 0.4445, 0.5937, 0.4263]], "relaxed_in": "r²SCAN+rVV10", "starting_structure": "a calculated one from the Materials Project"}, "ground_state": {"method": "r²SCAN+rVV10", "program": "dft", "energy_above_hull_meV_per_atom": 0, "magnetic_order": "none"}, "notes_on_the_results": {"notes": ["Its energy isn't settled. One Tl lies 9.2 Å away, about as far as the supercell reaches, yet its bond to one O, which is 7.5 Å from the defect, goes from 3.00 to 3.26 Å. So the distortion may be that of the defect and its copies together, and a lone one's may differ. In a supercell of 108 atoms that repeats every 12.0 Å, the calculation gave 4.49 eV for the vacancy on Te1, against trigonal Te (space group P3_121). A lone vacancy's energy in this crystal may be very different, so nothing here counts as a value. A learned potential (PET-OMat) gave DFT its first guess. 20 further starting structures for DFT had a new bond or two between the vacancy's anions, or one anion moved into the empty site. Those gave no clearly lower form.", "The remaining notes are on the crystal's structure and ground state.", "The ground state's band edges weren't searched for again with spin–orbit coupling, so its gap with that may be too wide."]}, "run_times": {"this_property": ["The learned potential PET-OMat, relaxations of a supercell with a vacancy (107 atoms, 2 defect positions): 4.0 min on 16 vCPUs (AMD EPYC).", "r²SCAN+rVV10 relaxation in a fixed cell, 27 runs (4 k-points): from 93 s (107 atoms, 11 steps) to 8.8 min (107 atoms, 21 steps) on 16 vCPUs, summing to 96 min.", "r²SCAN+rVV10 single point, 56 runs: from 20 s (36 atoms, 36 k-points) to 2.7 min (107 atoms, 4 k-points, spin-polarised) on 16 vCPUs, summing to 86 min.", "r²SCAN+rVV10 single point (36 atoms, 12 k-points): 39 s on 4 vCPUs (Intel Xeon).", "Together these used 50 vCPU-hours.", "Its runs, timed or not, include those on the perfect crystal, but not any shared ones behind its element's energy."]}}